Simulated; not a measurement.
{"property": "capture of carriers at a defect's level", "host": "Hf₀.₅Zr₀.₅O₂ in hafnia's polar orthorhombic form, with Hf and Zr in alternate (001) planes", "formula": "HfZrO4", "space_group": "Pc", "defect": "F on a site of O next to Ti on a site of Hf", "symbol": "F_O–Ti_Hf", "level": "(0/-1)", "lies_on": "site 2 of O's 4 kinds (2 Hf and 1 Zr at a mean 2.11 Å in the crystal)", "series": ["Capture at the levels of F_O–Ti_Hf in Hf₀.₅Zr₀.₅O₂ in hafnia's polar orthorhombic form, with Hf and Zr in alternate (001) planes", "Capture at the (0/-1) level of F_O in Hf₀.₅Zr₀.₅O₂ in hafnia's polar orthorhombic form, with Hf and Zr in alternate (001) planes, alone and with a neighbouring defect", "Capture at the (0/-1) level of Ti_Hf in Hf₀.₅Zr₀.₅O₂ in hafnia's polar orthorhombic form, with Hf and Zr in alternate (001) planes, alone and with a neighbouring defect"], "method": "Every value is calculated by DFT, and not measured, in our plane-wave PAW DFT code. Each is under its method's name: the screened hybrid HSE06; DD-r²SCAN, which is r²SCAN with a share of 1/ε∞ = 0.205 of unscreened exact exchange; the middle-range hybrid HISS; or plain r²SCAN, whose gap is too narrow. The cell has 144 sites, on r²SCAN's lattice, with one mean-value k-point and smooth cutoffs centred on 510 eV (HSE06 and HISS) and 570 eV (DD-r²SCAN and r²SCAN). Each charge's start came from a search of many sites, shapes and spins in r²SCAN and HSE06, on an earlier build. HSE06 relaxed those starts. To find two states that a downhill path joins, one charge's structure is then given the other charge and relaxed. Each method relaxed both states at those spins, and followed each along the line through the minima, with closed shells kept unpolarised. Lower electronic states were searched for at both minima's structures, and not at the other points. The points take a looser SCF tolerance than the default, which moved a test's energy by under 0.2 meV. Where the carrier leaves its orbital on the defect, the difference of the two curves is extended as a straight line. Levels have Kumagai and Oba's correction (Phys. Rev. B 89, 195205), and count from that method's own band edges. The ions beyond the cell are added, as a second vibration that a point charge displaces, to the relaxation energies, Huang–Rhys factors, light, barriers and cross-sections. Cross-sections follow Alkauskas, Yan and Van de Walle (Phys. Rev. B 90, 075202), on each method's anharmonic curves. All take HSE06's electron–phonon coupling with the bands within 26 meV of the edge, uncorrected for the cell's charge, and a point charge's Sommerfeld factor at HSE06's harmonic mean mass. That analysis is by our own code. There is no spin–orbit coupling, dispersion term, vibrational entropy or narrowing of the gap by vibrations.", "lab_check": {"result": "This kind missed most of the marks that were set before it was compared with measurements. Only its levels passed. The figures are HSE06's, mostly for Si, Ge and GaN, and no gate oxide or silicon nitride was checked.", "levels": "Passed in HSE06 and DD-r²SCAN, and missed in the other two. 55 of 57 were found, and missed by 0.13 eV on average (10% of the gap), and by up to 0.67. DD-r²SCAN's missed by 0.13, HISS's by 0.18 and r²SCAN's by 0.28. Differences within a host missed by 0.14 eV, which is 90% of their mean size, though those over 0.2 eV had the right sign in 93% of pairs. The only three in oxides (Ga₂O₃ and ZnO) were all about 0.4 eV too shallow (34 to 71% of their depth). HSE06's gaps of GaN and AlN are 8% too narrow, and the other hybrids' 5 to 16% too wide. Oxides' gaps may be further off.", "relaxation_energies": "Missed. 20 were too large by 0.17 eV on average (53% of the measured mean), as an offset and not a factor, and the other hybrids' were larger still. In GaN about 0.07 eV of that comes from how the measured ones are defined. Changes within a host were good to 28%, and those over 0.1 eV had the right sign in 96% of pairs. Ten phonon energies were 37% too low, largely as they leave out the ions beyond the cell.", "light": "Missed. All 16 energies were too low, by 0.45 eV on average (17%; DD-r²SCAN's missed by 12% and HISS's by 11%) and by up to 1.3 in ZnO, though changes over 0.2 eV within a host all had the right sign. Ten widths in GaN were within 11% on average, but their order was unreliable.", "cross_sections": "Missed badly. 30 of 44 got a value. The 16 that release under three times their relaxation energy were off by a median factor of 10, and by up to 10⁵. The other 14 were off by a median factor of about 6,000, and by up to 10¹⁰ or more, nearly all too low, as were all 7 at attractive centres.", "barriers": "Missed. The cross-sections' own had a value for only 11, which missed by 0.02 eV on average, or as much as their size. Of the 16 classical barriers on the curves, 8 were under 0.1 eV, and the rest were 0.12 to 2.3 eV. So a high barrier or a small cross-section here doesn't show that the real capture is slow."}, "known_error": "A random sample, of 69 levels of 25 defects, was repeated in HSE06 in a cell about twice as large, at one k-point. In gaps over 2 eV the levels moved by 0.3% of the gap on average, the relaxation energies by 1.5% of their mean and the barriers by 5% of theirs. In narrower gaps those were 1.3%, 7% and 27%, the last mostly in a few cases. Cross-sections typically moved under twofold, but at worst by over 10⁵ (in Ge). By the later, fuller set of those repeats, about one in nine distances between the minima, and one in seven Huang–Rhys factors, moved by 10% or more. Searching 26 crossings in all coordinates changed their barriers by about 20% of their mean, and lowered 5 by over 0.1 eV. In a small cell, VASP's HSE06 repeated 172 sums of the two relaxation energies to 0.3% of their mean in the wider gaps, and to 0.5% in the narrower. In one more it ended in another electronic state, and was 55% higher. A barrier that rests on an extended curve is rough. Searching 61 defects again, with three times the random moves, found a lower state at 7 of their 183 stable charges (4%).", "definitions": "Q is the mass-weighted distance along the straight line from the higher charge's minimum (x = 0) to the lower's (x = 1). A charge's relaxation energy is its energy at the other's structure above its own minimum. Its phonon energy is from the cell's curvature along Q about that minimum, and its Huang–Rhys factor counts the phonons in its relaxation. A barrier on the curves is the least classical energy at which the two states meet, with the carrier at its band's edge. Tunnelling or a crossing off the line can make a real activation energy far lower, and a repulsive centre's field adds to it. Marcus's is (released − λ)²/4λ, for the mean relaxation energy λ, where the two are within twofold. A capture is inverted if it releases more than the final charge's relaxation energy. Light's energies are vertical ones, between the level and that band's edge. They're given where they lie in the gap and both charges keep the carrier on the defect, and don't show that it glows. A width is at half height, for a Gaussian. It takes one vibration along the line for all those in the cell, and so is narrower than they would give wherever soft and stiff ones both take part. A cross-section is for direct capture by many phonons alone, into one final structure, and is the coefficient over √(3kT/m), with the density-of-states mass. It leaves out capture through excited or hydrogen-like states, other vibrations, Auger capture and light, so a real one can be far larger. The carrier is taken to be in its band, though many oxides trap holes by themselves. A host's atom between the sites, with an empty site beside it, has sometimes just swung aside by about 1 Å, with its bonds whole. A small v is a vacancy.", "notes_with_values_in_HSE06_unless_they_name_another_method": ["In this host HSE06 traps a hole with no defect, about 0.35 eV from its band's edge. So a defect binds one only by as much as its level is deeper than that."], "band_gap_eV": {"HSE06": 5.62, "DD-r²SCAN": 6.33, "HISS": 6.49, "r²SCAN": 4.47}, "level_above_valence_band_eV": {"HSE06": 4.82, "DD-r²SCAN": 5.1, "HISS": 5.35, "r²SCAN": 3.98}, "distance_between_the_minima_u½Å": {"HSE06": 1.46, "DD-r²SCAN": 1.49, "HISS": 1.54, "r²SCAN": 1.26}, "longest_move_of_an_atom_Å": {"HSE06": 0.15, "DD-r²SCAN": 0.15, "HISS": 0.15, "r²SCAN": 0.14}, "part_of_each_relaxation_energy_from_ions_beyond_the_cell_eV": 0.29, "states": [{"charge": 0, "net_spin_μB": 1, "structure_in_HSE06": "One Ti lies on a 7-fold site of Hf, with 6 O at 2.01 to 2.43 Å and 1 F at 2.14 Å. One F lies on a 3-fold site of O, with 1 Ti at 2.14 Å, 1 Hf at 2.28 Å, 1 Zr at 2.29 Å and 8 O at 2.51 to 2.92 Å. Those two atoms are 2.14 Å apart.", "relaxation_energy_eV": {"HSE06": 0.98, "DD-r²SCAN": 1.03, "HISS": 1.11, "r²SCAN": 0.77}, "phonon_energy_meV": {"HSE06": 54, "DD-r²SCAN": 55, "HISS": 57, "r²SCAN": 52}, "Huang_Rhys_factor": {"HSE06": 16.0, "DD-r²SCAN": 17.0, "HISS": 18.0, "r²SCAN": 13.0}}, {"charge": -1, "net_spin_μB": 2, "structure_in_HSE06": "One Ti lies on a 7-fold site of Hf, with 6 O at 2.16 to 2.40 Å and 1 F at 2.19 Å. One F lies on a 3-fold site of O, with 1 Ti at 2.19 Å, 1 Hf at 2.23 Å, 1 Zr at 2.23 Å and 7 O at 2.47 to 2.88 Å. Those two atoms are 2.19 Å apart.", "relaxation_is_a_rough_one_from_an_extended_curve_in": "r²SCAN", "relaxation_energy_eV": {"HSE06": 0.89, "DD-r²SCAN": 0.95, "HISS": 1.07, "r²SCAN": 0.64}, "phonon_energy_meV": {"HSE06": 49, "DD-r²SCAN": 50, "HISS": 51, "r²SCAN": 45}, "Huang_Rhys_factor": {"HSE06": 16.0, "DD-r²SCAN": 17.0, "HISS": 19.0, "r²SCAN": 11.0}}], "electron_capture": {"reaction": "F_O–Ti_Hf(0) + e⁻ → F_O–Ti_Hf(-1)", "centre": "neutral", "energy_released_eV": {"HSE06": 0.8, "DD-r²SCAN": 1.24, "HISS": 1.15, "r²SCAN": 0.48}, "barrier_rests_on_an_extended_curve_in": "DD-r²SCAN, HISS and r²SCAN", "barrier_on_the_curves_eV": {"HSE06": 0.0, "DD-r²SCAN": 0.02, "HISS": 0.0, "r²SCAN": 0.01}, "Marcus's_barrier_eV": {"HSE06": 0.01, "DD-r²SCAN": 0.02, "HISS": 0.0, "r²SCAN": 0.02}, "emitted_light_eV": {"DD-r²SCAN": 0.28, "HISS": 0.08}, "absorbed_light_that_frees_the_carrier_eV": {"HSE06": 1.77, "DD-r²SCAN": 2.26, "HISS": 2.26, "r²SCAN": 1.25}, "direct_multiphonon_cross_section_at_300_K_cm²": {"HSE06": 8.7e-15, "DD-r²SCAN": 6.1e-15, "HISS": 9.5e-15, "r²SCAN": 5.8e-15}, "its_range_among_the_hybrids_in_decades": 0.2, "in_HSE06": {"coupling_eV_per_u½Å": 0.039, "coupling_taken_at": "F_O–Ti_Hf(-1)", "Sommerfeld_factor_at_300_K": 1.0, "coefficient_at_300_K_cm³_per_s": 7.5e-08, "cross_section_cm²": {"150 K": 1.3e-14, "450 K": 6.4e-15}, "its_activation_energy_near_300_K_eV": -0.02}}, "hole_capture": {"reaction": "F_O–Ti_Hf(-1) + h⁺ → F_O–Ti_Hf(0)", "centre": "attractive", "energy_released_eV": {"HSE06": 4.82, "DD-r²SCAN": 5.1, "HISS": 5.35, "r²SCAN": 3.98}, "barrier_rests_on_an_extended_curve_in": "HSE06, DD-r²SCAN, HISS and r²SCAN", "barrier_on_the_curves_eV": {"HSE06": "over 2.5", "DD-r²SCAN": "over 2.5", "HISS": "over 2.5", "r²SCAN": "over 2.5"}, "Marcus's_barrier_eV": {"HSE06": "over 2.5", "DD-r²SCAN": "over 2.5", "HISS": "over 2.5", "r²SCAN": "over 2.5"}, "emitted_light_eV": {"HSE06": 3.85, "DD-r²SCAN": 4.07, "HISS": 4.23, "r²SCAN": 3.21}, "its_width_at_0_K_eV": {"HSE06": 0.57, "DD-r²SCAN": 0.59, "HISS": 0.61, "r²SCAN": 0.53}, "absorbed_light_that_frees_the_carrier_eV": {"DD-r²SCAN": 6.05, "HISS": 6.42}, "doubts_on_the_cross_section": "In HSE06 the capture releases over three times its relaxation energy, where one vibration gives far too little, and other routes usually take over. An attractive centre often captures much faster through its hydrogen-like states.", "direct_multiphonon_cross_section_at_300_K_cm²": {"HSE06": "under 1e-24", "DD-r²SCAN": "under 1e-24", "HISS": "under 1e-24", "r²SCAN": "under 1e-24"}, "in_HSE06": {"coupling_eV_per_u½Å": 0.0013, "coupling_taken_at": "F_O–Ti_Hf(0)", "Sommerfeld_factor_at_300_K": 9.0}}, "agreement_between_methods": {"the_level_lies": {"in the gap's upper half": "HSE06, DD-r²SCAN, HISS and r²SCAN"}, "the_lower_barrier_on_the_curves_is": {"the electron's": "HSE06, DD-r²SCAN, HISS and r²SCAN"}, "the_electron's_capture_is": {"not inverted": "HSE06 and r²SCAN", "inverted": "DD-r²SCAN and HISS"}, "the_hole's_capture_is": {"inverted": "HSE06, DD-r²SCAN, HISS and r²SCAN"}, "range_of_λ_among_the_hybrids_as_percent_of_its_mean": 16}, "atoms_in_HSE06": {"orbital_that_takes_the_carrier": "By Löwdin's projections at x = 0.5 and one k-point, which can make like atoms differ, it has 84% on Ti1 (mostly d), and 1% on the half of the atoms that is furthest from the defect.", "bonds_and_near_distances_that_change_most_Å_from_0_to_-1": ["O1–Ti1 2.013 → 2.172", "O2–Ti1 2.078 → 2.219", "O3–Ti1 2.095 → 2.192", "O5–Ti1 2.120 → 2.211", "O2–Hf2 2.221 → 2.132", "Zr2–O4 2.257 → 2.180"], "columns": "atom | place at x = 0, in Å from the defect's middle | move to x = 1, in Å | moments at x = 0 and 1, in μB | Bader charges likewise", "nearest_atoms": ["Ti1 | 0.50 -0.85 0.41 | -0.05 -0.01 -0.03 | 0.88 1.61 | 2.12 1.67", "F1 | -0.50 0.85 -0.41 | -0.02 0.06 -0.03 | 0.01 0.03 | -0.83 -0.83", "O1 | 0.90 0.22 2.07 | 0.03 0.02 0.12 | 0.00 0.01 | -1.35 -1.35", "O2 | 1.43 -2.13 -0.94 | 0.10 -0.10 -0.06 | 0.01 0.03 | -1.38 -1.40", "O3 | 1.63 -2.16 1.60 | 0.00 -0.06 0.04 | 0.02 0.03 | -1.36 -1.39", "O4 | -1.00 -1.77 1.56 | -0.08 -0.02 0.03 | 0.02 0.03 | -1.37 -1.38", "O5 | 2.08 0.27 -0.46 | 0.04 0.03 -0.04 | 0.02 0.03 | -1.36 -1.37", "Hf1 | -2.34 1.96 0.34 | 0.01 0.00 -0.01 | 0.00 0.01 | 2.79 2.78", "Zr1 | 0.08 1.97 -2.32 | 0.00 0.00 0.00 | 0.00 0.01 | 2.74 2.74", "O6 | -1.24 -1.79 -1.00 | -0.02 -0.02 -0.01 | 0.00 0.01 | -1.37 -1.38", "O7 | -1.23 3.19 -0.97 | -0.01 0.03 0.00 | 0.00 0.00 | -1.39 -1.39", "O8 | -3.12 0.27 -0.43 | 0.00 0.00 0.00 | 0.00 0.00 | -1.38 -1.38", "Hf2 | 3.00 -3.11 0.29 | 0.00 0.01 0.00 | 0.00 0.02 | 2.78 2.77", "Zr2 | -2.58 -0.77 2.82 | 0.00 -0.01 -0.01 | 0.00 0.01 | 2.74 2.74"]}, "curves_in_HSE06": {"columns": "x | Q in u½Å | the cell's energy in eV above its own minimum, of F_O–Ti_Hf(0) | of F_O–Ti_Hf(-1). Brackets mark a point that the curve leaves out, as one charge's electrons are changing their state there or before it, and a dash one that wasn't obtained.", "points": ["-1.72 | -2.52 | 2.611 | –", "-1.29 | -1.89 | 1.416 | –", "-0.87 | -1.27 | 0.616 | –", "-0.44 | -0.64 | 0.150 | (0.952)", "0.00 | 0.00 | 0.000 | 0.603", "0.25 | 0.37 | 0.046 | 0.343", "0.50 | 0.73 | 0.180 | 0.153", "0.75 | 1.10 | 0.396 | 0.038", "1.00 | 1.46 | 0.691 | 0.000", "1.48 | 2.16 | 1.459 | 0.138", "2.00 | 2.92 | 2.574 | 0.595", "2.54 | 3.71 | (4.007) | 1.393", "3.12 | 4.56 | – | 2.591"]}, "host_crystal": {"primitive_cell_Å": ["0.0000 5.0511 0.0000", "-0.0077 0.0000 5.0781", "5.2654 0.0000 -0.0080"], "supercell_matrix": [[-2, 1, -1], [1, -2, -1], [-1, -2, 1]], "nearest_image_Å": 12.5, "means_over_directions_in_r²SCAN": {"optical_permittivity": 4.88, "static_permittivity": 23.6, "mean_longitudinal_optical_phonon_meV": 83}, "masses_of_one_band_and_valley_in_HSE06": {"electron": {"density_of_states": 1.8, "harmonic_mean": 1.8}, "hole": {"density_of_states": 2.5, "harmonic_mean": 1.7}}}, "run_times": ["HSE06 relaxation and search for lower electronic states in our DFT code, 3 runs (144 atoms): 48 to 55 s each on one H100.", "HSE06 in our DFT code: both charges' relaxations, the points of both curves, and the searches for lower electronic states (144 atoms): 346 s on one H100.", "HSE06 relaxation of the perfect supercell, and band edges in the primitive cell, in our DFT code (144 atoms): 24 s on one H200.", "HSE06 electron–phonon couplings with the band edges in our DFT code (144 atoms): 221 s on one H100.", "DD-r²SCAN in our DFT code: both charges' relaxations, the points of both curves, and the searches for lower electronic states (144 atoms): 488 s on one H100.", "DD-r²SCAN relaxation of the perfect supercell, and band edges in the primitive cell, in our DFT code (144 atoms): 31 s on one H200.", "HISS in our DFT code: both charges' relaxations, the points of both curves, and the searches for lower electronic states (144 atoms): 386 s on one H100.", "HISS relaxation of the perfect supercell, and band edges in the primitive cell, in our DFT code (144 atoms): 34 s on one H200.", "r²SCAN in our DFT code: both charges' relaxations, the points of both curves, and the searches for lower electronic states (144 atoms): 1,565 s on 32 vCPUs (Intel Xeon 6975P-C).", "r²SCAN relaxation of the perfect supercell, and band edges in the primitive cell, in our DFT code (144 atoms): 30 s on 32 vCPUs (AMD EPYC)."]}